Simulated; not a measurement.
{"material": "I4₁/amd YSi₂(001) on Pm-3m NiAl(110)", "family": "joints between two conductors", "design": {"substrate": "NiAl", "film": "YSi2", "fit": 1}, "method": "One abrupt interface between two stoichiometric slabs in vacuum, at 0 K, with the film strained to the substrate. Each crystal was relaxed beforehand in r²SCAN+rVV10 in VASP. The learned potential PET-MAD ranked its faces and endings, and with D3 chose the arrangement, and but for a ferromagnet set the film's thinning and inner displacements and each slab's far face, which DFT holds as they are. r²SCAN+rVV10 in our DFT code (PAW, 480 eV, dipole correction) relaxed up to 6 Å on each side of the interface, and the same atoms of each slab alone, for up to three pairs of endings. The values are those of the pair with the highest work of separation less what its two cuts cost in the potential.", "check_against_measurements": {"summary": "The works were compared with published values for 30 pairs. The 6 pairs of solid elements, whose values rest on estimated surface energies, were 0.27 J/m² off (root mean square), but the 24 of a metal on a carbide, nitride or boride, mostly measured as liquid drops and then raised by 28% (the median by which the solid metals' calculated surface energies exceed their liquids' measured surface tensions), were 1.3 J/m² too high on average, and their differences hardly beat predicting none (1.15 against 1.26 J/m²). The work functions of 41 faces, nearly all of elements, were 0.31 eV off, and 0.11 eV too low on average. Works between other compounds, and the distance, are unchecked. About a fifth of the library was added after this comparison: most of its magnets, ordered alloys and semimetals, every crystal of over 24 atoms, and those with Pr, Nd or a noble gas.", "properties": {"work of separation": {"bar": "missed, with an error in a change of 1.18 J/m², against a bar of 0.45 and 1.44 for predicting no change", "least_change_taken_as_resolved": "1.45 J/m²"}, "contact potential": {"bar": "missed, with an error in a change of 0.41 eV, against a bar of 0.30 and 0.82 for predicting no change", "least_change_taken_as_resolved": "0.45 eV"}}}, "warnings": ["Nothing tests whether the two crystals would react, or whether this interface could be grown. Other faces, endings or oxygen contents can give very different values."], "substrate": {"formula": "NiAl", "space_group": "Pm-3m", "lattice_lengths_A": [2.857, 2.857, 2.857], "face": "(110)", "cells_in_the_ending": 1, "outer_planes_before_relaxing": "NiAl, NiAl at 2.0 Å", "bare_work_function_eV": 4.87}, "film": {"formula": "YSi2", "space_group": "I4_1/amd", "lattice_lengths_A": [3.953, 3.953, 14.593], "face": "(001)", "cells_in_the_ending": 1, "outer_planes_before_relaxing": "Si, Y at 1.2 Å, Si at 2.4 Å", "bare_work_function_eV": 4.56}, "fit": "3 cells of YSi₂(001) on 4 of NiAl(110), with [1-10] along [001], in 46.2 Å² and 84 atoms; the film is strained by +2.2% and −3.6% in the plane and +1.2% along its normal", "values": {"work_of_separation_J_per_m2": 2.44, "shortest_distance_across_A": 2.31, "contact_potential_eV": -0.32}, "standard_errors": {}, "definitions": {"work_of_separation_J_per_m2": "The energy to part the interface into two relaxed slabs, with the film still strained.", "shortest_distance_across_A": "The shortest distance between an atom of the substrate and one of the film.", "contact_potential_eV": "The film's work function less the substrate's, on the bare faces that join."}, "search": ["the learned potential PET-MAD, with D3's dispersion, relaxed 32 placings, and has a work of separation of 2.44 J/m² for this one", "NiAl ends, before relaxing and in one cell of its face, in NiAl, NiAl at 2.0 Å", "YSi₂ ends, before relaxing and in one cell of its face, in Si, Y at 1.2 Å, Si at 2.4 Å"], "other_endings": [], "bonding": "shortest distance across 2.31 Å (Si–Ni, the film's atom first); contacts within 1.17 times their covalent radii and 0.7 Å of both atoms' shortest: Si–Ni 13.0 per nm² at 2.31–2.36 Å, Si–Al 8.7 per nm² at 2.36–2.61 Å, Y–Al 4.3 per nm² at 3.26 Å", "structure": {"cell_A": [[-5.714, 0.0, 0.0], [-2.857, -8.082, 0.0], [0.0, 0.0, 38.4]], "symbols": "Ni Al Ni Al Ni Al Ni Al Ni Al Ni Al Ni Al Ni Al Ni Al Ni Al Ni Al Ni Al Ni Al Ni Al Ni Al Ni Al Ni Al Ni Al Ni Al Ni Al Ni Al Ni Al Ni Al Ni Al Si Y Si Si Y Si Si Y Si Si Y Si Si Y Si Si Y Si Si Y Si Si Y Si Si Y Si Si Y Si Si Y Si Si Y Si", "substrate_atoms": 48, "positions_from_the_learned_potential_A": [[-5.71, -2.02, 6.79], [-4.29, -4.04, 6.65], [-5.72, -4.04, 8.77], [-4.29, -2.02, 8.71], [-5.71, -2.02, 10.74], [-4.29, -4.04, 10.74], [-5.71, -4.04, 12.83], [-4.29, -2.04, 12.75], [-5.74, -2.03, 14.75], [-4.29, -4.02, 14.92], [-5.71, -4.04, 17.33], [-4.29, -1.88, 16.65], [-2.86, -2.02, 6.79], [-1.43, -4.04, 6.65], [-2.86, -4.04, 8.77], [-1.43, -2.02, 8.71], [-2.86, -2.02, 10.74], [-1.43, -4.04, 10.74], [-2.86, -4.04, 12.84], [-1.43, -2.04, 12.74], [-2.83, -2.03, 14.75], [-7.14, -4.05, 14.92], [-2.85, -4.05, 17.31], [-1.43, -2.05, 16.79], [-5.71, -6.06, 6.79], [-4.29, -8.08, 6.65], [-2.86, -0.0, 8.77], [-4.29, -6.06, 8.71], [-5.71, -6.06, 10.74], [-1.43, -0.0, 10.74], [-5.72, -8.08, 12.7], [-4.29, -6.04, 12.74], [-5.69, -6.05, 14.75], [-4.29, -8.08, 14.66], [-5.68, -8.08, 16.59], [-4.29, -6.03, 16.79], [-2.86, -6.06, 6.79], [-7.14, -8.08, 6.65], [-0.0, -0.0, 8.77], [-7.14, -6.06, 8.71], [-2.86, -6.06, 10.74], [-4.29, -0.0, 10.74], [-8.57, -8.08, 12.7], [-7.14, -6.04, 12.75], [-2.88, -6.05, 14.75], [-7.14, -8.08, 14.66], [-0.04, -0.0, 16.59], [-7.14, -6.2, 16.65], [-5.71, -4.04, 31.75], [-5.71, -1.35, 30.64], [-5.7, -4.04, 29.45], [-1.43, -2.7, 28.19], [-4.28, -2.7, 26.99], [-1.43, -2.7, 25.87], [-5.71, -1.35, 24.59], [-5.71, -4.04, 23.41], [-5.75, -1.27, 22.21], [-4.27, -2.63, 21.05], [-1.43, -2.67, 19.97], [-4.29, -2.9, 18.78], [-2.86, -6.73, 31.75], [-2.85, -4.04, 30.64], [-2.85, -6.73, 29.45], [-4.28, -5.39, 28.19], [-7.14, -5.39, 26.99], [-4.28, -5.39, 25.87], [-2.86, -4.04, 24.59], [-2.86, -6.74, 23.44], [-2.85, -4.04, 22.26], [-7.15, -5.45, 21.04], [-4.27, -5.41, 19.96], [-7.13, -5.18, 18.78], [-2.86, -1.35, 31.75], [-5.71, -6.73, 30.64], [-2.85, -1.34, 29.45], [-4.28, -0.01, 28.19], [-1.43, -0.0, 26.99], [-4.28, -0.0, 25.87], [-5.71, -6.74, 24.59], [-2.86, -1.35, 23.45], [-5.68, -6.82, 22.21], [-4.28, -8.08, 20.81], [-7.14, -8.08, 19.49], [-1.42, -0.0, 18.43]], "relaxed_positions_A": [[-5.71, -2.02, 6.79], [-4.29, -4.04, 6.65], [-5.72, -4.04, 8.77], [-4.29, -2.02, 8.71], [-5.71, -2.02, 10.74], [-4.29, -4.04, 10.74], [-5.71, -4.04, 12.87], [-4.29, -2.04, 12.77], [-5.74, -2.03, 14.78], [-4.28, -4.03, 14.95], [-5.71, -4.04, 17.34], [-4.28, -1.88, 16.7], [-2.86, -2.02, 6.79], [-1.43, -4.04, 6.65], [-2.86, -4.04, 8.77], [-1.43, -2.02, 8.71], [-2.86, -2.02, 10.74], [-1.43, -4.04, 10.74], [-2.86, -4.04, 12.87], [-1.43, -2.04, 12.76], [-2.83, -2.03, 14.78], [-7.14, -4.06, 14.95], [-2.86, -4.04, 17.36], [-1.43, -2.04, 16.85], [-5.71, -6.06, 6.79], [-4.29, -8.08, 6.65], [-2.86, -0.0, 8.77], [-4.29, -6.06, 8.71], [-5.71, -6.06, 10.74], [-1.43, 0.0, 10.74], [-5.72, -8.08, 12.71], [-4.29, -6.04, 12.76], [-5.69, -6.05, 14.78], [-4.29, -8.08, 14.69], [-5.67, -8.08, 16.63], [-4.29, -6.04, 16.85], [-2.86, -6.06, 6.79], [-7.14, -8.08, 6.65], [-0.0, -0.0, 8.77], [-7.14, -6.06, 8.71], [-2.86, -6.06, 10.74], [-4.29, 0.0, 10.74], [-8.57, -8.08, 12.71], [-7.14, -6.04, 12.77], [-2.89, -6.05, 14.78], [-7.14, -8.08, 14.69], [-0.04, -0.0, 16.63], [-7.15, -6.2, 16.7], [-5.71, -4.04, 31.83], [-5.71, -1.34, 30.72], [-5.7, -4.04, 29.53], [-1.42, -2.7, 28.27], [-4.28, -2.7, 27.07], [-1.42, -2.69, 25.95], [-5.71, -1.35, 24.67], [-5.71, -4.04, 23.51], [-5.76, -1.25, 22.25], [-4.29, -2.63, 21.1], [-1.45, -2.69, 20.04], [-4.31, -2.9, 18.83], [-2.86, -6.73, 31.83], [-2.85, -4.04, 30.72], [-2.85, -6.73, 29.53], [-4.28, -5.39, 28.27], [-7.14, -5.39, 27.07], [-4.28, -5.39, 25.95], [-2.86, -4.04, 24.67], [-2.85, -6.74, 23.54], [-2.85, -4.04, 22.32], [-7.14, -5.45, 21.1], [-4.26, -5.39, 20.04], [-7.11, -5.18, 18.82], [-2.86, -1.34, 31.83], [-5.71, -6.73, 30.72], [-2.85, -1.34, 29.53], [-4.28, -0.0, 28.27], [-1.43, -0.0, 27.07], [-4.28, -0.0, 25.95], [-5.71, -6.73, 24.67], [-2.86, -1.34, 23.54], [-5.67, -6.83, 22.25], [-4.28, -8.08, 20.81], [-7.14, -8.08, 19.65], [-1.43, -0.0, 18.48]], "largest_force_eV_per_A": 0.021}, "run_times": ["structure search with the learned potential PET-MAD and D3 (84 atoms): 107 s on 16 vCPUs (AMD EPYC).", "r²SCAN+rVV10 relaxation of a slab in our DFT code, 3 runs (36 to 84 atoms): 36 to 98 s each on 16 vCPUs (AMD EPYC).", "r²SCAN+rVV10 single point of a slab in our DFT code, 3 runs (36 to 84 atoms): 18 to 98 s each on 16 vCPUs (AMD EPYC)."]}